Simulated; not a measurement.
{"formula": "SrMgUO5", "space_group": "C2/c", "property": "band gap", "method": {"name": "HSE06, without phonons or spin–orbit coupling, but for the values that name the coupling", "program": "dft", "known_error": "In our three tests on gaps that end in an empty f level, HSE06 without spin–orbit coupling lay 0 to 1.1 eV above the measured optical gap."}, "notes": ["The change that spin–orbit coupling makes to the gap is from HSE06 made self-consistent with it.", "Coordinates of k are in the reciprocal axes of the conventional cell."], "structure": {"cell": {"a": 7.145, "b": 9.673, "c": 7.989, "beta": 115.26}, "sites": [["Sr", "4e", 0, 0.3306, 0.25], ["Mg", "4e", 0, 0.6873, 0.25], ["U", "4a", 0, 0, 0], ["O", "4e", 0, 0.0768, 0.25], ["O", "8f", 0.0989, 0.1984, 0.6019], ["O", "8f", 0.1985, 0.4492, 0.9097]], "relaxed_in": "r²SCAN", "starting_structure": "a calculated one from the Alexandria database"}, "values": {"band_gap_eV": 4.04, "gap_type": "direct", "valence_top_at": "zone-boundary point k = (0, 1, 0)", "conduction_bottom_at": "zone-boundary point k = (0, 1, 0)", "least_direct_gap_eV": 4.04, "band_gap_with_spin_orbit_eV": 3.7, "least_direct_gap_with_spin_orbit_eV": 3.7}, "ground_state": {"method": "r²SCAN", "program": "dft", "energy_above_hull_meV_per_atom": 79, "band_gap_eV": 2.36, "band_gap_with_spin_orbit_eV": 2.06, "magnetic_order": "none"}, "notes_on_the_results": {"notes": ["The conduction bands are as low at the zone-boundary point k = (0.5, 0.5, 0), to within 0.01 eV."]}, "run_times": {"this_property": ["HSE06 single point with band energies, 2 runs (16 atoms): 21 s (18 k-points, bands at 2 k-points) and 2.9 min (45 k-points, bands at 6 k-points) on 16 vCPUs.", "HSE06+SOC single point with band energies (16 atoms, 18 k-points, bands at 2 k-points): 3.3 min on 16 vCPUs (AMD EPYC).", "Together these used 1.8 vCPU-hours."]}}